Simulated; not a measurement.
{"formula": "Ca2Pd4InAs3", "space_group": "P-4m2", "property": "orbital make-up of the electronic states", "method": {"name": "r²SCAN, with Löwdin's projections of the states", "program": "our DFT code", "known_error": "In our tests on 61 crystals, our DFT code and VASP agreed within 0.05 eV on a centre and 1 point on a share nine times in ten, but another choice of orbitals often changes a share by 10 to 60% of itself, and typically moves a centre by 0.1 eV, or by 0.3 for an early metal's d and 0.7 for a metal's p."}, "notes": ["Our DFT code projects the states on free atoms' orbitals, made orthogonal by Löwdin's method, and our own script averages over energy, so counts and shares are approximate.", "A shell's centre is the mean energy of the middle 80% of its filled states, over all its element's atoms, and its marks are the means around their 10% and 90% points. Its count includes its share of the bonds, so a formally empty shell has one too.", "Energies are from the Fermi level, and states are counted down to −12 eV, or −17 for In 5s, In 5p, As 4s and As 4p. A shell may have gaps between its marks, so its centre is a mean and needn't be a level. Weight in a distant band can pull a mark far out, and the centre too.", "Densities of states are of both spins, and are converged to about 5%, except beside narrow peaks and in dips. Those at the Fermi level are averaged over about 0.1 eV, so beside a steep edge they take in its tail.", "The rest of the states lies in shells that aren't named, such as most elements' outer s, or in no orbital, as between the atoms. Most metals' empty p shells aren't projected on, so their neighbours' counts and shares take in part of that weight.", "The empty d shell of Ca is projected on for the shares, and not for the counts.", "The d shell of Ca is wide enough to take in part of the neighbours' states, so its weight at the Fermi level can be too high.", "These states are calculated without spin–orbit coupling, which would split In 5p."], "values": {"filled_shells": {"Pd 4d": {"electrons_per_atom": 9.3, "centre_eV": -3.35, "lower_mark_eV": -5.1, "upper_mark_eV": -1.6}, "In 5s": {"electrons_per_atom": 1.2, "centre_eV": -5.83, "lower_mark_eV": -8.7, "upper_mark_eV": -1.2}, "In 5p": {"electrons_per_atom": 2.1, "centre_eV": null, "lower_mark_eV": null, "upper_mark_eV": -0.5}, "As 4s": {"electrons_per_atom": 1.7, "centre_eV": -11.48, "lower_mark_eV": -12.3, "upper_mark_eV": -5.1}, "As 4p": {"electrons_per_atom": 3.9, "centre_eV": -3.7, "lower_mark_eV": -5.8, "upper_mark_eV": -0.6}}, "states_at_the_fermi_level_per_eV_per_atom": 0.49, "mean_states_per_eV_per_atom_in_ranges_from_the_fermi_level": {"−1.5 to 0 eV": 0.52, "−0.3 to 0 eV": 0.53, "0 to 0.3 eV": 0.5, "0 to 1.5 eV": 0.34}, "shares_at_the_fermi_level_percent": {"As 4p": 34, "Pd 4d": 32, "Ca 3d": 13, "In 5p": 8, "As 4s": 3, "In 5s": 2, "the rest": 8}, "states_at_the_fermi_level_per_eV_per_atom_of_its_element": {"Ca 3d": 0.32, "Pd 4d": 0.39, "In 5s": 0.11, "In 5p": 0.39, "As 4s": 0.045, "As 4p": 0.56}}, "structure": {"cell": {"a": 4.217, "c": 11.004}, "sites": [["Ca", "2g", 0, 0.5, 0.2326], ["Pd", "1a", 0, 0, 0], ["Pd", "1b", 0.5, 0.5, 0], ["Pd", "2g", 0, 0.5, 0.6486], ["In", "1c", 0.5, 0.5, 0.5], ["As", "1d", 0, 0, 0.5], ["As", "2g", 0, 0.5, 0.8694]], "relaxed_in": "r²SCAN", "starting_structure": "a calculated one from the Alexandria database"}, "ground_state": {"method": "r²SCAN", "program": "our DFT code", "energy_above_hull_meV_per_atom": 80, "magnetic_order": "none"}, "notes_on_the_results": {"notes": ["Part of In 5p lies far down, among the s bands, which pull its lower mark down to −10.1 eV, and can pull its centre too, which comes out at −3.56 eV, so neither is given as a value.", "Within 1.5 eV of the Fermi level the density of states, per eV and atom and averaged over about 0.1 eV, is highest (0.66) at −0.55 eV. Within 1.5 eV of the Fermi level it is lowest (0.24) at +0.95 eV."]}, "run_times": {"this_property": ["Our DFT code, r²SCAN single point with density of states, 2 runs (10 atoms, 324 k-points, 1,536-point k-mesh for the density of states): 36 to 40 s each on 16 vCPUs (AMD EPYC).", "Of these, the runs added for the analysis of the shells (methods run: r²SCAN) used 9.6 vCPU-minutes.", "Of these, the runs added for the analysis of the Fermi level (methods run: r²SCAN) used 11 vCPU-minutes.", "A calculation may also rest on runs that weren't added for it."]}}